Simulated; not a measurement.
{"series": "Capture at the levels of S_O–Si_Hf in monoclinic HfO₂", "what_changes": "the charge", "about": "These values are gathered from the members' own records, and the series may have further members that aren't given here. A pair of members is compared in the methods that have both. The methods disagree on it if two put it in opposite orders, each by more than any stated margin, and it's otherwise too close to tell if one is within that margin. Signs are counted likewise. A percentage is null where the mean size is within the margin. Agreement between methods doesn't show that they're right.", "quantities": [{"quantity": "the level above the valence band, in eV", "methods_and_checks": ["DFT, in supercells of 120 to 224 sites, with the screened hybrid HSE06, r²SCAN with 1/ε∞ of exact exchange (DD-r²SCAN), the middle-range hybrid HISS and plain r²SCAN. Each has its own band edges and its own curves, along the line between the two charges' minima. A small v is a vacancy. HSE06's levels passed their lab check, missing 55 measured ones, mostly in Si, Ge and GaN, by 0.13 eV on average (10% of the gap), while HISS's and r²SCAN's failed it. HSE06's differences within a host missed by 0.14 eV, nearly their own mean size, its only three in oxides were about 0.4 eV too shallow, and no gate oxide or silicon nitride was checked."], "members": [{"member": "(+3/+2)", "note": "It lies on site 2 of O's 2 kinds (3 Hf at a mean 2.08 Å in the crystal). +3 is never the stable charge. +2 is never the stable charge. Its own record has further notes. In S_O–Si_Hf(+3), S has left its site. In S_O–Si_Hf(+2), S has left its site.", "HSE06": 1.07, "DD-r²SCAN": 1.46, "HISS": 1.49, "r²SCAN": 0.39}, {"member": "(+1/0)", "note": "It lies on site 1 of O's 2 kinds (4 Hf at a mean 2.20 Å in the crystal). +1 is never the stable charge.", "HSE06": 1.39, "DD-r²SCAN": 1.8, "HISS": 1.84, "r²SCAN": 0.74}], "agreement": {"margin": 0.03, "all methods": {"on_each_member's_sign": {"disagree": 0}, "on_each_pair's_order": {"disagree": 0}}, "DD-r²SCAN against HSE06": {"on_each_member's_sign": {"disagree": 0}, "on_each_pair's_order": {"disagree": 0}, "mean_difference": 0.4, "mean_absolute_difference_as_percent_of_the_mean_size": 32.5, "mean_absolute_difference_in_changes_between_members_as_percent_of_their_mean_size": 6.3}, "HISS against HSE06": {"on_each_member's_sign": {"disagree": 0}, "on_each_pair's_order": {"disagree": 0}, "mean_difference": 0.435, "mean_absolute_difference_as_percent_of_the_mean_size": 35.4, "mean_absolute_difference_in_changes_between_members_as_percent_of_their_mean_size": 9.4}, "r²SCAN against HSE06": {"on_each_member's_sign": {"disagree": 0}, "on_each_pair's_order": {"disagree": 0}, "mean_difference": -0.665, "mean_absolute_difference_as_percent_of_the_mean_size": 54.1, "mean_absolute_difference_in_changes_between_members_as_percent_of_their_mean_size": 9.4}}}, {"quantity": "the mean of the two charges' relaxation energies, in eV", "methods_and_checks": ["DFT, in supercells of 120 to 224 sites, with the screened hybrid HSE06, r²SCAN with 1/ε∞ of exact exchange (DD-r²SCAN), the middle-range hybrid HISS and plain r²SCAN. Each has its own band edges and its own curves, along the line between the two charges' minima. A small v is a vacancy. These missed their lab check: 20 in HSE06, mostly in GaN, were too large by 0.17 eV on average (53% of their mean), as an offset and not a factor, though changes within a host were good to 28%."], "members": [{"member": "(+3/+2)", "note": "It lies on site 2 of O's 2 kinds (3 Hf at a mean 2.08 Å in the crystal). +3 is never the stable charge. +2 is never the stable charge. Its own record has further notes. In S_O–Si_Hf(+3), S has left its site. In S_O–Si_Hf(+2), S has left its site. r²SCAN's rests on an extended curve.", "HSE06": 1.34, "HISS": 1.49, "r²SCAN": 1.16}, {"member": "(+1/0)", "note": "It lies on site 1 of O's 2 kinds (4 Hf at a mean 2.20 Å in the crystal). +1 is never the stable charge.", "HSE06": 1.19, "DD-r²SCAN": 1.25, "HISS": 1.33}]}, {"quantity": "the classical barrier to capturing an electron, in eV, where the level is in the gap and the curves give one under 2.5", "methods_and_checks": ["DFT, in supercells of 120 to 224 sites, with the screened hybrid HSE06, r²SCAN with 1/ε∞ of exact exchange (DD-r²SCAN), the middle-range hybrid HISS and plain r²SCAN. Each has its own band edges and its own curves, along the line between the two charges' minima. A small v is a vacancy. These missed their lab check: half of 16 in HSE06 were 0.12 to 2.3 eV where the measured activation energy is under 0.09, so a high one doesn't show that the real capture is slow."], "members": [{"member": "(+3/+2)", "note": "It lies on site 2 of O's 2 kinds (3 Hf at a mean 2.08 Å in the crystal). +3 is never the stable charge. +2 is never the stable charge. Its own record has further notes. In S_O–Si_Hf(+3), S has left its site. In S_O–Si_Hf(+2), S has left its site. HSE06's, HISS's and r²SCAN's rest on an extended curve."}, {"member": "(+1/0)", "note": "It lies on site 1 of O's 2 kinds (4 Hf at a mean 2.20 Å in the crystal). +1 is never the stable charge."}]}, {"quantity": "the classical barrier to capturing a hole, in eV, where the level is in the gap and the curves give one under 2.5", "methods_and_checks": ["DFT, in supercells of 120 to 224 sites, with the screened hybrid HSE06, r²SCAN with 1/ε∞ of exact exchange (DD-r²SCAN), the middle-range hybrid HISS and plain r²SCAN. Each has its own band edges and its own curves, along the line between the two charges' minima. A small v is a vacancy. These missed their lab check: half of 16 in HSE06 were 0.12 to 2.3 eV where the measured activation energy is under 0.09, so a high one doesn't show that the real capture is slow."], "members": [{"member": "(+3/+2)", "note": "It lies on site 2 of O's 2 kinds (3 Hf at a mean 2.08 Å in the crystal). +3 is never the stable charge. +2 is never the stable charge. Its own record has further notes. In S_O–Si_Hf(+3), S has left its site. In S_O–Si_Hf(+2), S has left its site.", "HSE06": 0.0, "DD-r²SCAN": 0.02, "HISS": 0.01}, {"member": "(+1/0)", "note": "It lies on site 1 of O's 2 kinds (4 Hf at a mean 2.20 Å in the crystal). +1 is never the stable charge.", "HSE06": 0.04, "r²SCAN": 0.0}]}]}